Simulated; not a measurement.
{"formula": "ZrS3", "space_group": "P2_1/m", "property": "point defect", "of": {"defect": "N on S's site", "site": ["S", "2e", 0.626, 0.25, 0.8317]}, "method": {"name": "HSE06 supercell at one k-point, with the atoms held where r²SCAN+rVV10 left them after a search in PBEsol, and corrected for its size", "program": "VASP 6.6.1, with our DFT code for the band gap and the permittivities, and pydefect 0.10.1 for the correction", "known_error": "Only two deep acceptors' levels were checked, which were 0.06 and 0.13 eV deeper than measured."}, "notes": ["Charges from +3 to −1 were calculated, in a supercell of 48 atoms whose images lie 9.8 Å apart. There, at one mean-value k-point, away from Γ, VASP relaxed 17 defect structures with PBEsol, and then, with r²SCAN+rVV10, the best at each charge that the defect held. A relaxation stops, often at its first step in the second functional, once it is predicted to gain under 4 meV more in the first or 8 meV in the second, and that gain is counted. One that runs out of steps may have up to 50 meV left. The size correction (after Kumagai and Oba) uses a static permittivity of 6.0 to 15.4 by axis. Of three sites it is on the one that is lowest at a charge of −1, by 0.00 and 0.55 eV in PBEsol. Its other charges were started only there, and on another site its levels may differ.", "Only the nearest neighbours are listed, so longer bonds may be left out.", "The remaining notes are on the crystal's structure and ground state.", "The gap in r²SCAN+rVV10 is typically 20 to 30% too narrow, by our tests."], "caution": "Some of these results are doubtful; see the notes after them.", "structure": {"cell": {"a": 5.147, "b": 3.637, "c": 9.014, "beta": 97.38}, "sites": [["Zr", "2e", 0.2153, 0.25, 0.3453], ["S", "2e", 0.0274, 0.25, 0.8285], ["S", "2e", 0.626, 0.25, 0.8317], ["S", "2e", 0.7375, 0.25, 0.4456]], "relaxed_in": "r²SCAN+rVV10", "starting_structure": "a calculated one from the Materials Project"}, "values": {"host_band_gap_eV": 1.98, "stable_charges": [2, 1, 0, -1], "transition_levels": [{"charges": "+2/+1", "above_valence_band_eV": 0.17, "below_conduction_band_eV": 1.81}, {"charges": "+1/0", "above_valence_band_eV": 0.67, "below_conduction_band_eV": 1.31}, {"charges": "0/-1", "above_valence_band_eV": 1.31, "below_conduction_band_eV": 0.67}]}, "ground_state": {"method": "r²SCAN+rVV10", "program": "our DFT code", "energy_above_hull_meV_per_atom": 0, "magnetic_order": "none"}, "notes_on_the_results": {"notes": ["VASP then ran HSE06 on five of the defect's structures and on the perfect cell, with the atoms held. Those are the states that were stable in r²SCAN or might become so, and the hybrid hasn't tested any other charge. The valence-band top is the perfect cell's highest level, moved by r²SCAN's step from its k-point to the true top, and the gap of 2.0 eV is HSE06's by our DFT code.", "As the Fermi level rises through the gap, the defect's charge goes from +2 to +1, then 0, then −1. (+2/+1) lies 0.17 eV above the valence-band top and 1.81 eV below the conduction-band bottom. (+1/0) lies 0.67 eV above the valence-band top and 1.31 eV below the conduction-band bottom. (0/−1) lies 1.31 eV above the valence-band top and 0.67 eV below the conduction-band bottom.", "Counting from the valence-band top, the study from r²SCAN+rVV10's energies, in the same gap, has (+2/+1) at 0.11 eV; (+1/0) at 0.59 eV; (0/−1) at 1.25 eV.", "At a charge of −1, it has 1 S at 1.76 Å and 2 Zr at 2.10 Å, where S had 1 S at 2.07 Å, and lies 0.6 Å off the site. At a charge of 0, with one unpaired electron and 84% of the atoms' spin on one N and one S, it has 1 S at 1.66 Å, where S had 1 S at 2.07 Å, and lies 0.7 Å off the site. At a charge of +1, it has 1 S at 1.60 Å, where S had 1 S at 2.07 Å, and lies 1.1 Å off the site, and 2 S atoms have moved 0.6 to 0.8 Å off their sites. At a charge of +2, with one unpaired electron and 79% of the atoms' spin on one S and one N, it has 1 S at 1.55 Å, where S had 1 S at 2.07 Å, and lies 1.3 Å off the site, and 2 S atoms have moved 0.9 Å off their sites.", "At a charge of +3, HSE06 leaves a force of 0.7 eV/Å, net of any in the perfect cell, on an atom of a localised state that misses being stable by 0.36 eV, so that state might gain up to some tenths of an eV by relaxing.", "That near the valence-band top, and at so high a charge, (+2/+1) may not lie in the gap at all, given the error of the correction for the cell's size."]}, "run_times": {"this_property": ["Our DFT code, r²SCAN single point, 2 runs (8 atoms): 8 s (60 k-points) and 21 s (210 k-points) on 4 vCPUs (Intel Xeon).", "Our DFT code, r²SCAN single point with band energies, 4 runs (8 atoms): from 9 s (60 k-points, bands at 125 k-points) to 20 s (120 k-points, bands at 4 k-points) on 4 vCPUs (Intel Xeon), summing to 58 s.", "Our DFT code, HSE06 single point with band energies (8 atoms, 96 k-points, bands at 3 k-points): 46 s on 16 vCPUs (AMD EPYC).", "Our DFT code, r²SCAN DFPT Γ-point phonons, permittivity and Born charges with their ground state (8 atoms, 96 k-points, 96-point k-mesh for the density and further k-points of its own for the field's response): 16 s on 16 vCPUs (AMD EPYC).", "pydefect, finite-size charge corrections, 22 runs: 1 to 4 s each on 4 vCPUs, summing to 48 s.", "Its runs, timed or not, include those on the perfect crystal, and the semilocal search for the defect's structures."]}}